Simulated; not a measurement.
{"formula": "IrAg2Zn5", "space_group": "I4/mmm", "property": "orbital make-up of the electronic states", "method": {"name": "r²SCAN, with Löwdin's projections of the states", "program": "our DFT code", "known_error": "In our tests on 61 crystals, our DFT code and VASP agreed within 0.05 eV on a centre and 1 point on a share nine times in ten, but another choice of orbitals often changes a share by 10 to 60% of itself, and typically moves a centre by 0.1 eV, or by 0.3 for an early metal's d and 0.7 for a metal's p."}, "notes": ["Our DFT code projects the states on free atoms' orbitals, made orthogonal by Löwdin's method, and our own script averages over energy, so counts and shares are approximate.", "A shell's centre is the mean energy of the middle 80% of its filled states, over all its element's atoms, and its marks are the means around their 10% and 90% points. Its count includes its share of the bonds, so a formally empty shell has one too.", "In our tests against measurement (in arXiv:1505.05245 and arXiv:2007.11150), r²SCAN put the d states of Zn and Cd 1.6 to 3.2 eV too high.", "Energies are from the Fermi level, and states are counted down to −12 eV, or −17 for Zn 3d. A shell may have gaps between its marks, so its centre is a mean and needn't be a level. Weight in a distant band can pull a mark far out, and the centre too.", "Densities of states are of both spins, and are converged to about 5%, except beside narrow peaks and in dips. Those at the Fermi level are averaged over about 0.1 eV, so beside a steep edge they take in its tail.", "These states are calculated without spin–orbit coupling, which would split Ir 5d."], "caution": "Some of these results are doubtful; see the notes after them.", "values": {"filled_shells": {"Ir 5d": {"electrons_per_atom": 8.6, "centre_eV": -2.77, "lower_mark_eV": -5.6, "upper_mark_eV": -1.1}, "Ag 4d": {"electrons_per_atom": 9.9, "centre_eV": -5.47, "lower_mark_eV": -7.0, "upper_mark_eV": -4.3}, "Zn 3d": {"electrons_per_atom": 10.0, "centre_eV": -7.82, "lower_mark_eV": -8.4, "upper_mark_eV": -7.1}}, "states_at_the_fermi_level_per_eV_per_atom": 0.26, "mean_states_per_eV_per_atom_in_ranges_from_the_fermi_level": {"−1.5 to 0 eV": 0.31, "−0.3 to 0 eV": 0.27, "0 to 0.3 eV": 0.27, "0 to 1.5 eV": 0.25}, "shares_at_the_fermi_level_percent": {"Ir 5d": 23, "Ag 4d": 3, "Zn 3d": 2, "the rest": 72}, "states_at_the_fermi_level_per_eV_per_atom_of_its_element": {"Ir 5d": 0.49, "Ag 4d": 0.032, "Zn 3d": 0.007}}, "structure": {"cell": {"a": 3.968, "c": 14.799}, "sites": [["Ir", "2a", 0, 0, 0], ["Ag", "4e", 0, 0, 0.245], ["Zn", "2b", 0, 0, 0.5], ["Zn", "8g", 0, 0.5, 0.1175]], "relaxed_in": "r²SCAN", "starting_structure": "a calculated one from the Alexandria database"}, "ground_state": {"method": "r²SCAN", "program": "our DFT code", "energy_above_hull_meV_per_atom": 33, "magnetic_order": "none"}, "notes_on_the_results": {"notes": ["Within 1.5 eV of the Fermi level the density of states, per eV and atom and averaged over about 0.1 eV, is highest (0.53) at the lower end of that range. Within 1.5 eV of the Fermi level it is lowest (0.21) at the upper end of that range.", "The rest of the states lies in shells that aren't named, such as most elements' outer s, or in no orbital, as between the atoms. At the Fermi level it is so large that the named shells are a poor description. Most metals' empty p shells aren't projected on, so their neighbours' counts and shares take in part of that weight."]}, "run_times": {"this_property": ["Our DFT code, r²SCAN single point with density of states (8 atoms, 9×9×9 k-mesh, 17×17×17 k-mesh for the density of states): 23 s on 16 vCPUs (AMD EPYC)."]}}